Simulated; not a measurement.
{"material": "Ccce AuSn₄(110) on P2₁/m Nb₂Se₃(10-1)", "family": "joints between two conductors", "design": {"substrate": "Nb2Se3", "film": "AuSn4", "fit": 1}, "method": "One abrupt interface between two stoichiometric slabs in vacuum, at 0 K, with the film strained to the substrate. Indices are on the axes of each space group's standard setting. Each crystal was relaxed beforehand in r²SCAN+rVV10 in VASP. The learned potential PET-MAD ranked its faces and endings, and with D3 chose the arrangement, and but for magnetic metals and some other magnets set the film's thinning and inner displacements and each slab's far face, which DFT holds as they are. r²SCAN+rVV10 in our DFT code (PAW, 480 eV, dipole correction) relaxed up to 6 Å on each side of the interface, and the same atoms of each slab alone, for up to three pairs of endings. The values are those of the pair with the highest work of separation less the cost of its two cuts, which is the potential's less what the bare slabs gain in DFT.", "check_against_measurements": {"summary": "The works were compared with published values for 30 pairs. The 6 pairs of solid elements, whose values rest on estimated surface energies, were 0.27 J/m² off (root mean square), but the 24 of a metal on a carbide, nitride or boride, mostly measured as liquid drops and then raised by 28% (the median by which the solid metals' calculated surface energies exceed their liquids' measured surface tensions), were 1.3 J/m² too high on average, and their differences hardly beat predicting none (1.15 against 1.26 J/m²). The work functions of 41 faces, nearly all of elements, were 0.31 eV off, and 0.11 eV too low on average. Works between other compounds, and the distance, are unchecked. About a fifth of the library was added after this comparison: most of its magnets, ordered alloys and semimetals, every crystal of over 24 atoms, and those with Pr, Nd or a noble gas.", "properties": {"work of separation": {"bar": "missed, with an error in a change of 1.18 J/m², against a bar of 0.45 and 1.44 for predicting no change", "least_change_taken_as_resolved": "1.45 J/m²"}, "contact potential": {"bar": "missed, with an error in a change of 0.41 eV, against a bar of 0.30 and 0.82 for predicting no change", "least_change_taken_as_resolved": "0.45 eV"}}}, "warnings": ["Nothing tests how far the two crystals would react in time, or whether this interface could be grown. Other faces, endings or oxygen contents can give very different values."], "substrate": {"formula": "Nb2Se3", "space_group": "P2_1/m", "lattice_lengths_A": [6.554, 3.453, 9.237], "face": "(10-1)", "cells_in_the_ending": 1, "outer_planes_before_relaxing": "Se₂, NbSe at 0.6 Å, Nb₂ at 1.8 Å, NbSe at 3.1 Å", "on_the_relaxed_bare_face": "each element's outermost atom lies at a depth of 0.0 Å for Se and 1.0 Å for Nb", "bare_work_function_eV": 4.85}, "film": {"formula": "AuSn4", "space_group": "Ccce", "lattice_lengths_A": [6.533, 11.803, 6.516], "face": "(110)", "cells_in_the_ending": 1, "outer_planes_before_relaxing": "AuSn, Sn at 0.4 Å, Sn at 1.4 Å, Sn at 1.9 Å", "on_the_relaxed_bare_face": "each element's outermost atom lies at a depth of 0.0 Å for Sn and 0.6 Å for Au", "note": "The lattice lengths are the unstrained crystal's, and the bare levels the strained film's.", "bare_work_function_eV": 4.36}, "fit": "3 cells of AuSn₄(110) on 4 of Nb₂Se₃(10-1), with [1-10] along [010], in 137.6 Å² and 155 atoms; the film is strained by +2.4% and +1.9% in the plane and −2.3% along its normal", "values": {"work_of_separation_J_per_m2": 0.58, "shortest_distance_across_A": 2.84, "contact_potential_eV": -0.49}, "standard_errors": {}, "definitions": {"work_of_separation_J_per_m2": "The energy to part the interface into two relaxed slabs, with the film still strained.", "shortest_distance_across_A": "The shortest distance between an atom of the substrate and one of the film.", "contact_potential_eV": "The film's work function less the substrate's, on the bare faces that join."}, "search": ["the learned potential PET-MAD, with D3's dispersion, relaxed 48 placings of 3 pairs of endings, and has a work of separation of 0.62 J/m² for this one", "Nb₂Se₃ ends, before relaxing and in one cell of its face, in Se₂, NbSe at 0.6 Å, Nb₂ at 1.8 Å, NbSe at 3.1 Å", "AuSn₄ ends, before relaxing and in one cell of its face, in AuSn, Sn at 0.4 Å, Sn at 1.4 Å, Sn at 1.9 Å"], "other_endings": ["in the same DFT with AuSn₄ ending in Sn, AuSn at 1.1 Å, Sn at 1.4 Å, Sn at 2.3 Å, which ranks 0.04 J/m² behind: contact potential −0.52 eV and work of separation 0.50 J/m², with a bare work function of 4.32 eV for AuSn₄ and Sn–Se nearest across (its joined cell's furthest atom, of Sn, moved 0.80 Å; less sure, for a slab that may have changed form)", "in the same DFT with AuSn₄ ending in Sn, AuSn at 1.6 Å, Sn at 1.9 Å, Sn at 2.9 Å, which ranks 0.14 J/m² behind: contact potential −0.55 eV and work of separation 0.44 J/m², with a bare work function of 4.29 eV for AuSn₄ and Sn–Se nearest across (its joined cell's furthest atom, of Sn, moved 0.77 Å; less sure, for a slab that may have changed form)"], "bonding": "shortest distance across 2.84 Å (Au–Se, the film's atom first); contacts within 1.17 times their covalent radii and 0.7 Å of both atoms' shortest: Au–Se 1.5 per nm² at 2.84–2.88 Å, Sn–Se 2.9 per nm² at 2.88–3.02 Å, Sn–Nb 1.5 per nm² at 3.12–3.27 Å", "structure": {"cell_A": [[6.906, 0.0, 0.0], [0.0, 19.928, 0.0], [0.0, 0.0, 38.4]], "symbols": "Se Se Se Nb Nb Nb Nb Se Se Se Se Se Se Nb Nb Nb Nb Se Se Se Se Se Se Nb Nb Nb Nb Se Se Se Se Se Se Nb Nb Nb Nb Se Se Se Se Se Se Nb Nb Nb Nb Se Se Se Se Se Se Nb Nb Nb Nb Se Se Se Se Se Se Nb Nb Nb Nb Se Se Se Se Se Se Nb Nb Nb Nb Se Se Se Sn Sn Sn Au Sn Sn Sn Sn Au Sn Sn Sn Sn Au Sn Sn Sn Sn Au Sn Sn Sn Sn Au Sn Sn Sn Sn Au Sn Sn Sn Sn Au Sn Sn Sn Sn Au Sn Sn Sn Sn Au Sn Sn Sn Sn Au Sn Sn Sn Sn Au Sn Sn Sn Sn Au Sn Sn Sn Sn Au Sn Sn Sn Sn Au Sn Sn Sn Sn Au Sn", "substrate_atoms": 80, "positions_from_the_learned_potential_A": [[0.87, 9.72, 7.05], [2.59, 6.45, 6.92], [0.87, 3.46, 7.41], [2.6, 1.62, 7.88], [2.59, 8.32, 8.63], [0.86, 5.9, 8.76], [0.87, 2.66, 9.93], [2.59, 0.77, 10.22], [0.87, 7.8, 10.43], [2.59, 4.66, 10.57], [0.86, 2.53, 12.78], [2.61, 9.33, 12.95], [0.87, 6.39, 13.21], [2.6, 4.51, 13.51], [2.37, 1.31, 14.61], [0.93, 8.78, 14.75], [0.88, 5.52, 15.57], [2.58, 3.67, 16.01], [0.86, 0.61, 16.55], [2.61, 7.39, 16.38], [0.87, 19.69, 7.05], [2.59, 16.41, 6.92], [0.87, 13.42, 7.41], [2.6, 11.59, 7.88], [2.59, 18.28, 8.63], [0.86, 15.87, 8.76], [0.87, 12.62, 9.93], [2.59, 10.73, 10.22], [0.87, 17.76, 10.43], [2.59, 14.63, 10.57], [0.88, 12.47, 12.88], [2.57, 19.26, 13.09], [0.84, 16.36, 13.26], [2.58, 14.49, 13.54], [2.72, 11.19, 14.66], [0.72, 18.69, 14.8], [0.83, 15.45, 15.65], [2.57, 13.61, 15.99], [0.91, 10.66, 16.43], [2.56, 17.4, 16.36], [4.32, 9.72, 7.05], [6.04, 6.45, 6.92], [4.32, 3.46, 7.41], [6.05, 1.62, 7.88], [6.04, 8.32, 8.63], [4.31, 5.9, 8.76], [4.32, 2.66, 9.93], [6.05, 0.77, 10.22], [4.32, 7.8, 10.43], [6.05, 4.66, 10.57], [4.31, 2.5, 12.86], [6.06, 9.31, 13.0], [4.32, 6.4, 13.24], [6.04, 4.52, 13.52], [6.23, 1.28, 14.61], [4.3, 8.78, 14.77], [4.33, 5.49, 15.6], [6.07, 3.67, 16.01], [4.29, 0.75, 16.26], [6.08, 7.41, 16.32], [4.32, 19.69, 7.05], [6.04, 16.41, 6.92], [4.32, 13.42, 7.41], [6.05, 11.59, 7.88], [6.04, 18.28, 8.63], [4.31, 15.87, 8.76], [4.32, 12.62, 9.93], [6.05, 10.73, 10.22], [4.32, 17.76, 10.43], [6.05, 14.63, 10.57], [4.32, 12.48, 12.85], [6.0, 19.3, 12.95], [4.32, 16.35, 13.25], [6.04, 14.47, 13.54], [5.97, 11.19, 14.67], [4.4, 18.66, 14.79], [4.29, 15.47, 15.64], [5.99, 13.58, 15.97], [4.35, 10.61, 16.57], [5.99, 17.39, 16.46], [0.01, 5.79, 31.48], [3.14, 5.67, 30.87], [3.19, 8.62, 29.98], [1.12, 3.87, 29.7], [6.27, 8.29, 29.8], [5.55, 5.07, 28.84], [2.09, 6.19, 28.1], [1.6, 9.29, 27.22], [6.51, 7.18, 27.11], [4.67, 9.37, 27.05], [4.14, 6.09, 25.96], [0.53, 4.97, 25.42], [6.9, 8.3, 24.46], [4.99, 3.87, 24.29], [3.08, 8.3, 24.13], [2.55, 4.99, 23.2], [5.8, 6.08, 22.46], [5.13, 9.57, 21.62], [3.26, 7.13, 21.54], [1.38, 9.33, 21.63], [0.93, 5.96, 20.15], [4.42, 5.34, 19.52], [3.5, 8.4, 19.01], [2.18, 3.76, 19.09], [6.57, 8.39, 18.96], [0.01, 12.43, 31.48], [3.14, 12.31, 30.87], [3.19, 15.26, 29.98], [1.12, 10.51, 29.7], [6.27, 14.93, 29.8], [5.55, 11.71, 28.84], [2.09, 12.83, 28.1], [1.6, 15.93, 27.22], [6.51, 13.82, 27.11], [4.67, 16.02, 27.05], [4.14, 12.73, 25.96], [0.53, 11.61, 25.42], [6.9, 14.94, 24.46], [4.99, 10.51, 24.29], [3.08, 14.94, 24.13], [2.58, 11.66, 23.16], [5.91, 12.74, 22.52], [5.43, 16.13, 21.61], [3.44, 13.84, 21.55], [1.55, 15.96, 21.44], [0.99, 12.82, 20.25], [4.03, 11.83, 19.55], [4.25, 14.94, 18.96], [1.56, 10.42, 19.08], [0.31, 15.15, 18.63], [0.01, 19.08, 31.48], [3.14, 18.95, 30.87], [3.19, 1.98, 29.98], [1.12, 17.16, 29.7], [6.27, 1.64, 29.8], [5.55, 18.36, 28.84], [2.09, 19.48, 28.1], [1.6, 2.65, 27.22], [6.51, 0.54, 27.11], [4.67, 2.73, 27.05], [4.14, 19.37, 25.96], [0.53, 18.25, 25.42], [6.9, 1.66, 24.46], [4.99, 17.15, 24.29], [3.08, 1.66, 24.13], [2.58, 18.27, 23.17], [5.94, 19.32, 22.53], [5.37, 2.93, 21.66], [3.47, 0.5, 21.56], [1.53, 2.62, 21.65], [1.08, 19.28, 20.21], [4.68, 18.55, 19.64], [4.07, 1.73, 19.05], [2.37, 17.08, 19.07], [0.16, 1.91, 18.92]], "relaxed_positions_A": [[0.87, 9.72, 7.05], [2.59, 6.45, 6.92], [0.87, 3.46, 7.41], [2.6, 1.62, 7.88], [2.59, 8.32, 8.63], [0.86, 5.9, 8.76], [0.87, 2.66, 9.93], [2.59, 0.77, 10.22], [0.87, 7.8, 10.43], [2.59, 4.66, 10.57], [0.85, 2.55, 12.82], [2.61, 9.36, 12.97], [0.87, 6.4, 13.24], [2.58, 4.51, 13.55], [2.37, 1.35, 14.63], [0.97, 8.73, 14.8], [0.89, 5.52, 15.61], [2.59, 3.67, 16.05], [0.85, 0.61, 16.54], [2.61, 7.4, 16.43], [0.87, 19.69, 7.05], [2.59, 16.41, 6.92], [0.87, 13.42, 7.41], [2.6, 11.59, 7.88], [2.59, 18.28, 8.63], [0.86, 15.87, 8.76], [0.87, 12.62, 9.93], [2.59, 10.73, 10.22], [0.87, 17.76, 10.43], [2.59, 14.63, 10.57], [0.87, 12.5, 12.89], [2.56, 19.3, 13.07], [0.86, 16.35, 13.3], [2.59, 14.48, 13.6], [2.62, 11.24, 14.66], [0.79, 18.67, 14.83], [0.82, 15.47, 15.71], [2.55, 13.62, 16.08], [0.9, 10.64, 16.48], [2.56, 17.41, 16.44], [4.32, 9.72, 7.05], [6.04, 6.45, 6.92], [4.32, 3.46, 7.41], [6.05, 1.62, 7.88], [6.04, 8.32, 8.63], [4.31, 5.9, 8.76], [4.32, 2.66, 9.93], [6.05, 0.77, 10.22], [4.32, 7.8, 10.43], [6.05, 4.66, 10.57], [4.31, 2.52, 12.9], [6.07, 9.32, 13.06], [4.31, 6.39, 13.26], [6.04, 4.52, 13.56], [6.2, 1.31, 14.63], [4.26, 8.72, 14.79], [4.33, 5.5, 15.64], [6.08, 3.67, 16.07], [4.29, 0.71, 16.31], [6.08, 7.42, 16.39], [4.32, 19.69, 7.05], [6.04, 16.41, 6.92], [4.32, 13.42, 7.41], [6.05, 11.59, 7.88], [6.04, 18.28, 8.63], [4.31, 15.87, 8.76], [4.32, 12.62, 9.93], [6.05, 10.73, 10.22], [4.32, 17.76, 10.43], [6.05, 14.63, 10.57], [4.32, 12.49, 12.89], [6.01, 19.3, 13.01], [4.32, 16.34, 13.28], [6.05, 14.47, 13.59], [6.07, 11.27, 14.66], [4.33, 18.61, 14.82], [4.28, 15.48, 15.69], [6.0, 13.6, 16.05], [4.35, 10.63, 16.47], [5.99, 17.4, 16.49], [0.16, 5.9, 31.67], [3.3, 5.78, 31.05], [3.34, 8.73, 30.17], [1.27, 3.98, 29.88], [6.43, 8.39, 29.99], [5.7, 5.18, 29.02], [2.25, 6.3, 28.28], [1.76, 9.4, 27.4], [6.67, 7.29, 27.29], [4.83, 9.48, 27.23], [4.3, 6.19, 26.14], [0.68, 5.07, 25.6], [7.05, 8.41, 24.64], [5.15, 3.98, 24.48], [3.23, 8.41, 24.31], [2.7, 5.04, 23.34], [5.99, 6.16, 22.65], [5.13, 9.77, 21.69], [3.38, 7.21, 21.71], [1.49, 9.39, 21.8], [0.99, 6.07, 20.24], [4.48, 5.39, 19.76], [3.62, 8.4, 19.1], [2.22, 3.81, 19.23], [6.69, 8.55, 19.05], [0.16, 12.54, 31.67], [3.3, 12.42, 31.05], [3.34, 15.37, 30.17], [1.27, 10.62, 29.88], [6.43, 15.04, 29.99], [5.7, 11.82, 29.02], [2.25, 12.94, 28.28], [1.76, 16.04, 27.4], [6.67, 13.93, 27.29], [4.83, 16.13, 27.23], [4.3, 12.84, 26.14], [0.68, 11.72, 25.6], [7.05, 15.05, 24.64], [5.15, 10.62, 24.48], [3.23, 15.05, 24.31], [2.74, 11.76, 23.25], [6.12, 12.81, 22.68], [5.46, 16.19, 21.59], [3.64, 13.92, 21.68], [1.66, 15.99, 21.63], [1.17, 12.88, 20.36], [4.24, 11.99, 19.64], [4.25, 15.02, 18.92], [1.81, 10.47, 19.21], [0.4, 15.24, 18.79], [0.16, 19.19, 31.67], [3.3, 19.06, 31.05], [3.34, 2.08, 30.17], [1.27, 17.26, 29.88], [6.43, 1.75, 29.99], [5.7, 18.46, 29.02], [2.25, 19.58, 28.28], [1.76, 2.76, 27.4], [6.67, 0.65, 27.29], [4.83, 2.84, 27.23], [4.3, 19.48, 26.14], [0.68, 18.36, 25.6], [7.05, 1.77, 24.64], [5.15, 17.26, 24.48], [3.23, 1.77, 24.31], [2.71, 18.37, 23.27], [6.1, 19.39, 22.72], [5.33, 3.06, 21.75], [3.6, 0.64, 21.74], [1.55, 2.68, 21.81], [1.14, 19.41, 20.34], [4.75, 18.72, 19.82], [4.09, 1.75, 19.05], [2.43, 17.19, 19.27], [0.19, 1.97, 18.99]], "largest_force_eV_per_A": 0.076}, "run_times": ["structure search with the learned potential PET-MAD and D3 (155 atoms): 233 s on 16 vCPUs (Intel Xeon).", "r²SCAN+rVV10 relaxation of a slab in our DFT code, 7 runs (75 to 155 atoms): 82 to 2,085 s each on 16 vCPUs (AMD EPYC, Intel Xeon).", "r²SCAN+rVV10 single point of a slab in our DFT code, 3 runs (155 atoms): 239 to 265 s each on 60 vCPUs (AMD EPYC, Intel Xeon).", "r²SCAN+rVV10 single point of a slab in our DFT code, 4 runs (75 to 80 atoms): 76 to 182 s each on 16 vCPUs (AMD EPYC)."]}